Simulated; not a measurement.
{"formula": "ZnGaAlS4", "space_group": "I-4", "property": "phonon spectrum", "method": {"name": "harmonic phonons by finite displacements in r²SCAN", "program": "The DFT code for the forces and phonopy 4.13 for the interpolation, with our own scripts for the force constants and sums", "known_error": "In our tests of r²SCAN on insulators without moments, the highest optical frequency at Γ, without any longitudinal shift, was typically 1.3% from the measured one (91 crystals) and the entropy at 298 K 1.2% (62), with nine in ten within about 6 and 4%, but one soft polar mode was 30% too low."}, "notes": ["The force constants are from frozen waves at 4 distinct wavevectors, on a superlattice that is at least 10 Å across.", "The LO–TO splitting is from Born charges and ε∞ found by perturbation theory with r²SCAN.", "The optical frequencies at Γ are without the shift of the longitudinal modes.", "The sums over the modes are given whether or not the crystal survives to each temperature, and leave out anharmonicity and thermal expansion.", "An instability between the calculated wavevectors could be missed, as could a weak one to a uniform strain.", "The Debye temperature is that of a Debye spectrum with the same mean frequency, and can lie far from the usual one, which rests on the sound waves.", "The dispersion's lines are in the reciprocal axes of the conventional cell, and run from Γ up to the wave that doubles the primitive cell. A point with * is interpolated, which is least sure for the lowest branches, and can make a real mode imaginary. At ζ = 0 the longitudinal modes have their shift for that direction.", "Wavevectors q are in the reciprocal axes of the conventional cell.", "The remaining notes are on the crystal's structure and ground state.", "The gap in r²SCAN is typically 20 to 30% too narrow, by our tests."], "values": {"has_imaginary_modes": false, "highest_frequency_cm-1": 481, "optical_frequencies_at_gamma_cm-1": [111, 111, 129, 170, 170, 174, 228, 264, 264, 306, 321, 342, 350, 350, 364, 425, 425, 447], "highest_longitudinal_frequency_at_gamma_cm-1": 481, "frequencies_at_zone_boundary_cm-1": {"q = (1/2, 0, 1/2)": [66, 87, 105, 107, 117, 129, 158, 170, 177, 238, 244, 261, 294, 325, 337, 346, 363, 376, 433, 443, 461], "q = (1/2, 1/2, 0)": [68, 81, 87, 91, 110, 114, 144, 170, 189, 248, 258, 266, 288, 326, 336, 353, 354, 378, 428, 444, 453], "q = (0, 0, 1)": [85, 85, 101, 101, 102, 144, 152, 152, 156, 222, 268, 268, 286, 332, 347, 353, 353, 383, 434, 434, 478]}, "dispersion_cm-1": {"(ζ, 0, 0)": {"ζ = 0": [0, 0, 0, 111, 114, 129, 169, 170, 174, 228, 264, 276, 306, 321, 342, 350, 364, 364, 425, 447, 470], "ζ = 1/4*": [50, 56, 68, 106, 119, 124, 159, 170, 180, 227, 261, 268, 302, 322, 341, 348, 362, 371, 430, 443, 467], "ζ = 1/2*": [76, 85, 94, 106, 121, 132, 152, 171, 179, 236, 247, 260, 294, 325, 338, 346, 363, 375, 435, 442, 460], "ζ = 3/4*": [86, 91, 94, 105, 111, 140, 148, 163, 167, 228, 259, 266, 286, 331, 338, 351, 359, 379, 434, 445, 463], "ζ = 1": [85, 85, 101, 101, 102, 144, 152, 152, 156, 222, 268, 268, 286, 332, 347, 353, 353, 383, 434, 434, 478]}, "(ζ, ζ, 0)": {"ζ = 0": [0, 0, 0, 111, 114, 129, 169, 170, 174, 228, 264, 276, 306, 321, 342, 350, 364, 364, 425, 447, 470], "ζ = 1/8*": [31, 41, 56, 110, 114, 127, 161, 168, 181, 227, 263, 269, 306, 322, 341, 349, 362, 369, 427, 444, 468], "ζ = 1/4*": [56, 76, 91, 106, 108, 121, 151, 166, 185, 230, 258, 263, 303, 321, 342, 347, 362, 373, 430, 441, 462], "ζ = 3/8*": [68, 86, 94, 96, 110, 112, 144, 169, 187, 241, 257, 263, 296, 323, 341, 347, 359, 376, 431, 443, 455], "ζ = 1/2": [68, 81, 87, 91, 110, 114, 144, 170, 189, 248, 258, 266, 288, 326, 336, 353, 354, 378, 428, 444, 453]}, "(0, 0, ζ)": {"ζ = 0": [0, 0, 0, 111, 111, 129, 169, 169, 190, 228, 264, 264, 310, 321, 350, 350, 364, 364, 425, 425, 481], "ζ = 1/4*": [28, 28, 43, 110, 110, 128, 167, 167, 186, 228, 265, 265, 305, 323, 351, 351, 360, 370, 426, 426, 481], "ζ = 1/2*": [54, 54, 79, 108, 108, 127, 161, 161, 177, 227, 266, 266, 295, 326, 352, 352, 355, 377, 429, 429, 479], "ζ = 3/4*": [75, 75, 99, 104, 104, 133, 155, 155, 165, 224, 268, 268, 288, 329, 350, 352, 352, 381, 432, 432, 478], "ζ = 1": [85, 85, 101, 101, 102, 144, 152, 152, 156, 222, 268, 268, 286, 332, 347, 353, 353, 383, 434, 434, 478]}}, "density_of_states": {"bin_width_cm-1": 25, "percent_of_modes": [0, 1, 5, 9, 11, 5, 8, 4, 0, 5, 9, 4, 4, 9, 8, 3, 0, 10, 5, 0]}, "mean_frequency_cm-1": 248, "mean_frequency_by_element_cm-1": {"Zn": 146, "Ga": 185, "Al": 332, "S": 268}, "debye_temperature_of_the_mean_frequency_K": 476, "widest_gap_cm-1": 42, "branch_groups": [{"branches": 9, "range_cm-1": [0, 200], "kinetic_energy_percent": {"S": 42, "Zn": 25, "Ga": 22, "Al": 11}}, {"branches": 3, "range_cm-1": [222, 276], "kinetic_energy_percent": {"S": 71, "Zn": 18}}, {"branches": 1, "range_cm-1": [282, 310], "kinetic_energy_percent": {"S": 70, "Zn": 14}}, {"branches": 5, "range_cm-1": [321, 383], "kinetic_energy_percent": {"S": 82, "Ga": 14}}, {"branches": 3, "range_cm-1": [425, 481], "kinetic_energy_percent": {"Al": 58, "S": 41}}], "zero_point_energy_meV_per_atom": 46.2, "vibrational_free_energy_meV_per_atom": {"50 K": 46, "100 K": 43, "200 K": 30, "298 K": 7, "600 K": -103, "1000 K": -306}, "vibrational_entropy_J_per_K_mol_atoms": {"50 K": 2.2, "100 K": 7.6, "200 K": 18.1, "298 K": 26.2, "600 K": 42.4, "1000 K": 54.8}, "isochoric_heat_capacity_J_per_K_mol_atoms": {"50 K": 4.8, "100 K": 11.2, "200 K": 18.8, "298 K": 21.7, "600 K": 24.1, "1000 K": 24.6}, "isochoric_specific_heat_at_298_K_J_per_g_K": 0.523, "mean_on_site_force_constant_N_per_m": {"Zn": 108, "Ga": 191, "Al": 207, "S": 159}, "rms_displacement_along_one_axis_at_298_K_Å": {"Zn": 0.103, "Ga": 0.093, "Al": 0.089, "S": 0.093}, "rms_displacement_along_one_axis_at_0_K_Å": {"Zn": 0.048, "Ga": 0.043, "Al": 0.051, "S": 0.051}, "rms_displacement_by_axis_at_298_K_Å": {"Zn": {"c": 0.107, "perpendicular to c": 0.101}, "Ga": {"c": 0.085, "perpendicular to c": 0.097}, "Al": {"c": 0.091, "perpendicular to c": 0.088}, "S": {"c": 0.093, "perpendicular to c": 0.093}}}, "structure": {"cell": {"a": 5.311, "c": 10.383}, "sites": [["Zn", "2a", 0, 0, 0], ["Ga", "2c", 0, 0.5, 0.25], ["Al", "2b", 0, 0, 0.5], ["S", "8g", 0.2406, 0.2466, 0.6284]], "relaxed_in": "r²SCAN", "starting_structure": "a calculated one from the Materials Project"}, "ground_state": {"method": "r²SCAN", "program": "dft", "energy_above_hull_meV_per_atom": 3, "magnetic_order": "none"}, "notes_on_the_results": {"notes": ["The zone's boundary is listed only where a wave doubles the cell. The softest mode there has 34% of its kinetic energy on S, 31% on Ga and 30% on Zn."]}, "run_times": {"this_property": ["r²SCAN single point, 51 runs: from 8 s (7 atoms, 128 k-points) to 27 s (14 atoms, 64 k-points) on 4 vCPUs (AMD EPYC), summing to 18 min.", "r²SCAN DFPT permittivity and Born charges with their ground state (7 atoms, 75 k-points, further k-points of its own for the field's response): 26 s on 4 vCPUs (AMD EPYC).", "phonopy, phonon spectrum and thermal properties from given force constants (7 atoms): 3 s on 4 vCPUs (Intel Xeon).", "phonopy, phonon density of states from given force constants (7 atoms): 2 s on 4 vCPUs (Intel Xeon).", "phonopy, phonon dispersion from given force constants (7 atoms): 1 s on 4 vCPUs (Intel Xeon).", "Together these used 74 vCPU-minutes."]}}